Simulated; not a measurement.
{"film": "amorphous In–Zn oxide (In:Zn = 2:1)", "defect": "one added H", "method": "Plane-wave PAW DFT in VASP 6.6.1, with the potentials In_d, Ga_d_GW, Zn, O and H, at 450 eV, in a periodic amorphous cell of about 72 metal atoms, made self-consistent at the one k-point (¼, ¼, ¼). Each run begins with a rough one in PBEsol, which in a charged cell gives a BRMIX warning, as it starts from neutral atoms. Every run is a single point at a structure that r²SCAN relaxed in our DFT code, in a cell that a learned potential had quenched. A defect's structure is a minimum from a search about one site. It needn't be the lowest there, nor its charge the stable one. The cell has one defect for about 100 O, and a uniform background cancels any charge. Its O are matched to the perfect film's by the least movement, which also names any vacant site, and a distance from the defect is from the nearest of that site and its H. r²SCAN and LAK are meta-GGAs, and HSE06 is a screened hybrid. A shift is a core electron's binding energy, as XPS sees it, less its element's mean in the perfect cell. An initial-state shift has no hole, and is that of the depth of r²SCAN's 1s level, for the metals too. A shift with the hole comes from the cost in total energy of taking an electron from one atom's O 1s, In 3d, Ga 2p or Zn 2p shell and out of the cell, while the valence electrons relax, without spin, and the atoms and the other core electrons are held. That cost less the 1s level's depth is set against its mean over eight O, or two atoms of that metal, drawn at random from the perfect cell, and the difference is added to the initial-state shift. A defect's cell is aligned with the perfect one on the levels of the half of the atoms that lie furthest from the defect. The atoms described are any hydroxyl's O, the nearest metal to any H on metal and, where electrons are trapped, the nearby metal or pair of metals whose spheres gain most s electrons in r²SCAN. Beside an H, those must also match the metals that hold the electrons in our DFT code. If that leaves no O or no metal, the most changed one is added, which is that within 4 Å whose 1s level the defect moves most, up or down. In, Ga and Zn count as bonded to O within 2.65, 2.35 and 2.5 Å, and to H within 2.45, 2.2 and 2.25, and H to O within 1.3.", "film's_making": "The film is modelled by 8 cubic, periodic and stoichiometric cells of 168 atoms, with no surface and no hydrogen of their own. A learned potential cooled each from a melt, at 30 K/ps from 1,900 to 700 K, at no pressure. Most compositions were cooled more slowly, but those like this one then tend to crystallise. r²SCAN relaxed the cells to zero pressure, though a cube keeps a shear stress of about 1 GPa, and aged them: it put a vacancy (neutral, and +2) or a proton at each O, or a hydride beside each metal atom, relaxed, undid that and relaxed again, and kept any form that was over 0.04 eV lower with no O–O or metal–metal bond. A wider search can still find lower ones. A sputtered or ALD film isn't made so, and its structure may differ.", "known_errors": "An initial-state shift can have the wrong sign beside a defect: in our first 450 or so defects, r²SCAN's hole added 0.4 to 1.0 eV at a hydroxyl, and took 0.3 to 1.0 eV from a metal with trapped electrons, 0.2 ± 0.1 from a hydride's metal and 0.1 ± 0.2 from an O beside a vacancy. Beside a charged defect that was alone, with no free carriers, the shifts would be roughly 0.2 eV higher for each positive charge and lower for each negative one, which can be 100% of them, and that isn't added. The few drawn atoms leave the zero of the shifts with a hole unsure by about 0.04 eV, or 8% of a shift of 0.5 eV. In five defects' cells, a cutoff of 600 eV or four k-points moved r²SCAN's shifts by at most 0.01 eV, or 2% of their mean size. Between gases, such shifts were within about 5% of those of PySCF with all electrons, though each metal had only two or three gases. No larger cell was tried, and no second code has repeated a film.", "lab_check": "Against hydroxyls' measured O 1s shifts in eight crystalline hydroxides and oxyhydroxides, r²SCAN's were 14% (0.16 eV) off on average, mostly too small, which passes our bar of 25%. LAK's and HSE06's were 12% off. In amorphous InGaZnO₄, ZnGa₂O₄ and ZnAl₂O₄, seven separations of O 1s from a metal's line, less the same in that metal's own oxide, were 92% (0.23 eV) off in r²SCAN, which misses that bar, though the sources themselves scatter by 0.1 to 0.3 eV. The shifts of metal–metal bonds in GaSe and InSe had the right sign and were 33% too small, but are too few for a test. No shift at a vacancy or a hydride was checked.", "series": "XPS shifts: added H atoms in amorphous In–Zn oxide (In:Zn = 2:1)", "cell": {"name": "cell 2, site 93", "atoms_with_no_defect": "In48 Zn24 O96", "side_Å": 13.0, "film's_density_g/cm³": 6.48}, "charge": "−1", "hydrogen_is": "a hydroxyl", "atoms_within_4_Å_of_the_defect_or_described_below,_by_their_numbers_in_this_cell,_xyz_in_Å": "H 168: 0.00 0.00 0.00; O 146: 0.37 0.43 -0.80; O 93: -0.90 -0.08 1.47; In 0: -1.46 1.78 0.19; Zn 60: -0.68 -0.49 -2.17; In 39: 2.41 -0.02 0.17; In 45: -0.68 -2.24 0.92; O 90: 1.38 -1.94 0.97; O 159: -1.56 -1.93 -1.01; In 47: 0.86 1.06 2.55; O 130: -3.00 0.40 -0.37; O 154: -0.83 2.40 2.29; O 139: -0.31 3.44 -0.25; O 118: 2.86 -1.65 -1.22; O 117: 0.31 -1.63 -3.39; O 137: -1.94 0.46 -3.27; In 2: -2.38 -0.52 2.97; O 94: -2.19 2.64 -1.83; O 145: -0.11 -3.94 -0.22; O 131: -1.43 -2.40 2.84", "about_this_form": ["A wider search in r²SCAN has since found a lower form at this site and charge.", "In r²SCAN this form's highest filled level lies over the conduction edge or within 0.3 eV of it, so in a larger cell the band may take its electrons.", "Its H is bonded as at charge +1, and metals nearby trap the two further electrons. Except in Ga-rich films with no In, such forms nearly always lie over their site's form at +1 in HSE06, even with the Fermi level at the conduction edge.", "The film doesn't go back once this defect is undone, so its changes include a lasting rearrangement."], "atoms": [{"line": "O 1s of atom 146", "is": "a hydroxyl's O", "neighbours_(and_how_many_O_each_metal_has)": "Zn at 1.96 Å (4 O), In at 2.30 Å (5 O), In at 2.49 Å (7 O); H at 0.984 Å", "from_the_defect_Å": 0.98, "in_the_perfect_film": "Zn at 1.90 Å (4 O), In at 2.10 Å (5 O), In at 2.15 Å (6 O)", "moved_from_there_Å": 0.3, "initial-state_shift_in_r²SCAN_eV": 0.59, "of_which_the_change_from_the_perfect_film_eV": 1.06, "shift_with_the_hole_eV": {"r²SCAN": 1.1, "LAK": 1.19, "HSE06": 1.02}}, {"line": "In 3d of atom 47", "is": "a metal with a share of the trapped electrons", "neighbours": "O at 2.16, 2.17, 2.31 and 2.36 Å; nearest metal In at 3.04 Å", "from_the_defect_Å": 2.89, "in_the_perfect_film": "O at 2.04, 2.14, 2.17, 2.20 and 2.24 Å; nearest metal Zn at 3.23 Å", "moved_from_there_Å": 0.32, "s_electrons_gained_in_r²SCAN": 0.11, "initial-state_shift_in_r²SCAN_eV": 0.18, "of_which_the_change_from_the_perfect_film_eV": 0.23, "shift_with_the_hole_eV": {"r²SCAN": -0.65, "LAK": -0.7, "HSE06": -0.78}}, {"line": "In 3d of atom 39", "is": "a metal with a share of the trapped electrons", "neighbours": "O at 2.19, 2.20, 2.30, 2.32 and 2.32 Å; nearest metal In at 3.04 Å", "from_the_defect_Å": 2.42, "in_the_perfect_film": "O at 2.09, 2.15, 2.19, 2.24, 2.29 and 2.42 Å; nearest metal In at 3.34 Å", "moved_from_there_Å": 0.3, "s_electrons_gained_in_r²SCAN": 0.1, "initial-state_shift_in_r²SCAN_eV": 0.39, "of_which_the_change_from_the_perfect_film_eV": 0.79, "shift_with_the_hole_eV": {"r²SCAN": -0.32, "LAK": -0.36, "HSE06": -0.4}}], "other_atoms_within_4_Å": {"columns": "the atom (and its neighbours), its distance from the defect in Å, its initial-state shift in r²SCAN, and the change in that from the perfect film, in eV", "rows": ["O 93 (In4) 1.73 -0.34 -0.23", "In 0 (7 O, was 5 O) 2.31 -0.32 -0.07", "Zn 60 (4 O) 2.33 -0.13 0.08", "In 45 (5 O) 2.52 -0.20 0.07", "O 90 (In4) 2.57 -0.53 0.13", "O 159 (In3Zn) 2.68 0.02 -0.06", "O 130 (In4) 3.04 -0.59 -0.11", "O 154 (In4) 3.42 -0.69 -0.93", "O 139 (In2Zn) 3.46 -1.13 -0.43", "O 118 (In4) 3.52 -0.04 0.12", "O 117 (In2Zn2) 3.77 -0.24 0.03", "O 137 (In2Zn2) 3.82 -0.41 -0.13", "In 2 (6 O) 3.84 0.07 0.02", "O 94 (In3Zn) 3.89 -0.70 -0.66", "O 145 (In3Zn) 3.95 -0.21 -0.06", "O 131 (In3) 3.99 -0.17 0.02"]}, "initial-state_shifts_in_r²SCAN_of_the_cell's_95_O_other_than_a_hydroxyl's": {"mean_change_from_the_perfect_film_of_the_12_within_4_Å_eV": -0.19, "greatest_eV": {"here": 0.83, "at_the_same_sites_in_the_perfect_film": 0.72}, "number_over_+0.8_eV": {"here": 1, "at_the_same_sites_in_the_perfect_film": 0}}, "rough_addition_to_the_shifts_beside_the_defect_if_it_were_alone,_with_no_background_or_free_carriers,_as_a_point_charge_in_the_film's_calculated_static_permittivity_eV": -0.18, "mean_seconds_for_one_hole_on_16_vCPUs,_with_the_last_two_starting_from_r²SCAN's_orbitals": {"the start in PBEsol": 196, "r²SCAN": 375, "LAK": 462, "HSE06": 2047}, "run_times": ["r²SCAN ground state, with core levels and field gradients, in VASP, 2 runs (168 to 169 atoms): 465 to 731 s each on 16 vCPUs (AMD EPYC).", "single points with a core hole in r²SCAN, then LAK, then HSE06, in VASP, 3 runs (169 atoms): 1,902 to 4,520 s each on 16 vCPUs (AMD EPYC, Intel Xeon).", "LAK ground state, with core levels and field gradients, in VASP (169 atoms): 477 s on 16 vCPUs (Intel Xeon).", "HSE06 ground state, with core levels and field gradients, in VASP (169 atoms): 3,303 s on 16 vCPUs (AMD EPYC)."]}